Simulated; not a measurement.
{"formula": "CoNi2Cu", "space_group": "R-3m", "property": "optical response and colour of a metal", "method": {"name": "r²SCAN", "program": "dft", "known_error": "In our tests on 21 metals, its reflectance near 633 nm missed the measured one by 4 percentage points in the median, but by 19 to 28 in copper, TiN and AuAl₂, and in an earlier test by 38 in VN."}, "notes": ["The spectrum is that of independent particles, without local fields or spin–orbit coupling. The free electrons' damping isn't calculated, but taken as 0.1 eV. The transitions between bands are smeared by 0.1 eV, and their lifetimes, which would smooth peaks and dips, are left out.", "A reflectance is a flat surface's at normal incidence, and the colour is that of its mirror reflection in daylight. They and ε are means over polarisations. The film is free-standing and has that mean ε, and the sunlight is AM1.5G. The sphere is far smaller than the wavelength, and a value for a range is a mean over photon energy.", "r²SCAN puts the filled d bands of Cu too high, so any transitions from them begin too low, in a true metal by some tenths of an eV. These are the figures of the magnetic order that is given, and can change much with that order. The plasma energy and colour can be far off if the moments are false.", "The lowest plasmon is taken as the first energy at which ε₁ rises through zero with an ε₂ under 2, or under 5 if that zero is sharp. The strongest peak of energy loss can lie far higher. Over 8 eV ε₁ often grazes zero, so the plasmon can be many eV wide, and another zero could have counted. Its energy hasn't been tested against measurement.", "The remaining notes are on the crystal's structure and ground state.", "r²SCAN puts the magnetic metals Cr, Fe and Co too low in energy beside many of their compounds, so one that has been made can seem unstable, most of all where that element is among its competing phases.", "r²SCAN can give a metal moments that are too large, or that the real one lacks, and can choose the wrong order."], "caution": "The crystal's structure or ground state is in some doubt; see the notes after the results.", "values": {"unscreened_plasma_energy_of_free_electrons_eV": 7.14, "least_unscreened_plasma_energy_over_polarisations_eV": 6.46, "polarisation_of_plasmon_and_onset": "across c", "lowest_plasmon_eV": 11.45, "interband_onset_eV": null, "reflectance_percent": {"450 nm": 63, "550 nm": 64, "633 nm": 68, "650 nm": 69}, "permittivity_at_633_nm": {"ε1": -13, "ε2": 19}, "interband_ε2": {"0.5 eV": 67, "0.75 eV": 40, "1 eV": 30, "1.25 eV": 28, "1.5 eV": 26, "2 eV": 17, "3 eV": 13, "5 eV": 4.1}, "plasmonic_quality_−ε1/ε2_at_633_nm": 0.7, "colour_CIELAB": {"L*": 84, "a*": 2, "b*": 2, "C*": 3}, "sunlight_absorbed_by_an_opaque_piece_percent": 28, "daylight_through_a_10_nm_film_percent": 23, "width_of_hyperbolic_range_eV": 0.0, "absorption_of_a_small_sphere_in_water_um2_per_um3": {"400 to 700 nm": 15, "700 to 1350 nm": 3.5}, "mean_interband_ε2_from_800_to_2500_nm": 35}, "structure": {"cell": {"a": 2.47, "c": 24.481}, "sites": [["Co", "3a", 0, 0, 0], ["Ni", "6c", 0, 0, 0.2515], ["Cu", "3b", 0, 0, 0.5]], "relaxed_in": "r²SCAN", "starting_structure": "a calculated one from the Alexandria database"}, "ground_state": {"method": "r²SCAN", "program": "dft", "energy_above_hull_meV_per_atom": 38, "magnetic_order": "ferromagnetic", "kind_of_order_is_decided_in_this_method": false}, "notes_on_the_results": {"notes": ["The free electrons' plasma energy is 7.14 eV (7.5 across c and 6.5 along c). The plasmon is given for light polarised across c, where the crystal conducts best. That polarisation's ε₁ first rises through zero at 10.34 eV, but with an ε₂ of 2.1 that is too damped to count as a plasmon. With such a loss a zero counts only if its width is under a fifth of its energy, and this one's width is 8.66 eV. The lowest zero that is sharp, or has little loss, is the plasmon at 11.45 eV.", "Up to 8 eV, the mean ε₂ of the transitions between bands has a local peak of 6.0 at 6.2 eV. For light polarised across c, the ε₂ of the transitions between bands is already over 1 at 0.3 eV, the lowest energy that is looked at, so no onset is given. A clear window, in which it stays under 1 just above the plasmon, is looked for only where the plasmon lies under 5 eV.", "At 633 nm, depending on the polarisation, it reflects 67% across c and 72% along c, a contrast of 5 points.", "Between 0.5 and 5 eV, a small sphere of it in water absorbs with its most prominent peak at 4.80 eV, where its cross-section for each volume is 111 μm² per μm³ and ε is −2.2 + 4.2i for the polarisation that absorbs most. The sphere's plasmon needs ε₁ near −3.5 and a small ε₂.", "The remaining notes are on the crystal's structure and ground state.", "The magnetic order is undecided, since the lowest states are too close to rank with confidence."]}, "run_times": {"this_property": ["r²SCAN single point with independent-particle optics (4 atoms, 5,400 k-points, 71 bands, k·p interpolation between the k-points, spin-polarised): 1.9 min on 16 vCPUs (AMD EPYC)."]}}